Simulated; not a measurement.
{"material": "YSi on diamond(111)", "family": "contacts to diamond", "design": {"semiconductor": "diamond", "face": "(111)", "contact": "YSi", "termination": null}, "name": "YSi on diamond(111)", "semiconductor": "diamond", "semiconductor_face": "(111)", "contact": "YSi", "contact_structure": "CrB type", "contact_space_group": "Cmcm", "spin": "none, so any magnetic order is left out", "terminating_element": null, "segregated_element": null, "method": "Periodic cells of alternating semiconductor and contact, each with two interfaces and its own orientation of the contact, which takes the strain. The learned potential PET-MAD chose each cell's endings and arrangement. Our DFT code then relaxed all but the semiconductor's middle in r²SCAN (PAW, 480 eV). A barrier joins r²SCAN's Fermi level to the bulk's HSE06 band edges through the electrostatic potential in that middle, with spin–orbit coupling in the valence edge. It and the interface energy are means of the cell's two interfaces. The interface energy is against the bulk semiconductor and the strained contact, whose strain energy is the learned potential's, at the chemical potentials given, which are in the middle of any range that is left free, and against the pure element for any added atoms. That with no reservoir has each cell at the potentials that favour it least, of those that the two crystals allow. A relaxation has settled once its forces are under 0.12 eV/Å and the next step promises under 0.03 eV, or once they are under 0.35 eV/Å and two steps have gained under 0.03 eV.", "check_against_measurements": {"summary": "This method failed its comparison with measurements on such contacts. Against published hole barriers of 38 contacts on bare or terminated diamond, it was 0.62 eV off (root mean square), and 0.31 eV too high on average. The difference between two contacts or terminations was 0.66 eV off, which ties with the 0.67 eV of predicting none. Compounds and interface energies are unchecked. That comparison came before terminated faces were made to keep their order, and a rerun of most of those cases was no better. The calculated gap is 5.30 eV, against a measured 5.47 (as quoted by Baumann and Nemanich, Journal of Applied Physics 83, 2072, 1998). So these values are this method's, and aren't known to be a real contact's.", "properties": {}}, "notes": ["every interface is clean and at 0 K; the search lets the outer 3 to 4 Å of each crystal mix, which for a reactive metal can take up most or all of the contact, as that may be only 11 Å thick", "the search is short and can miss the lowest arrangement, and the barriers have no image lowering or band bending", "the k-mesh is shifted to leave out the zone's centre, so states at a band's very edge aren't sampled; a negative barrier means that the Fermi level lies in the band, and its size is rough", "VASP supplied the band edges' small steps from the k-mesh to the true extrema, and the spin–orbit shift"], "electron_barrier_eV": 4.01, "hole_barrier_eV": 1.28, "hse06_band_gap_eV": 5.3, "interface_energy_J_per_m2": 3.11, "interface_energy_with_no_reservoir_J_per_m2": 3.61, "values_are": "means over the cells", "cells_without_a_result": 0, "barrier_standard_error_eV": 0.13, "barrier_standard_error_is": "from these cells' scatter", "chemical_potentials_against_the_elements_eV": {"C": 0.0, "Y": -0.92, "Si": -0.92}, "cells": [{"contact_face": "(021)", "contact_strains_percent": [1.7, -3.6], "area_angstrom2": 27.4, "formula": "C90Si8Y10", "electron_barrier_eV": 3.89, "hole_barrier_eV": 1.41, "interface_energy_J_per_m2": 3.02, "k_mesh": [6, 4, 1], "largest_force_eV_per_angstrom": 0.215, "relaxation_settled": true, "thickest_mixed_layer_angstrom": 0.0, "contact_atoms": 18, "contact_atoms_over_3.6_angstrom_from_the_semiconductors": 12, "structure_from_the_learned_potential": {"lattice_angstrom": [[0.0, 4.361, 0.0], [-6.294, -2.18, 0.0], [-2.931, -0.336, 33.694]], "species": ["Y", "Y", "Si", "Si", "Y", "Y", "C", "C", "C", "C", "C", "C", "C", "C", "C", "C", "C", "C", "C", "C", "C", "C", "C", "C", "C", "C", "C", "C", "C", "C", "C", "C", "C", "C", "C", "C", "C", "C", "C", "C", "C", "C", "C", "C", "C", "C", "C", "C", "C", "C", "C", "C", "C", "C", "C", "C", "C", "C", "C", "C", "C", "C", "C", "C", "C", "C", "C", "C", "C", "C", "C", "C", "C", "C", "C", "C", "C", "C", "C", "C", "C", "C", "C", "C", "C", "C", "C", "C", "C", "C", "C", "C", "C", "C", "C", "C", "Y", "Y", "Si", "Si", "Y", "Y", "Si", "Si", "Y", "Y", "Si", "Si"], "cartesian_positions_angstrom": [[-2.776, 1.964, -13.799], [-6.192, 1.958, -13.618], [-4.538, -0.208, -12.49], [-2.208, -0.214, -11.928], [-0.658, 1.93, -10.448], [-3.956, 2.081, -10.337], [-2.498, 2.885, -8.504], [-5.06, -1.439, -8.468], [-6.273, 0.744, -8.455], [-1.251, 0.732, -8.451], [-3.765, 0.716, -8.447], [-1.25, 3.639, -8.044], [-3.769, -0.724, -8.036], [-2.502, 1.444, -8.0], [0.007, 1.459, -7.986], [-5.033, 1.447, -7.992], [-1.259, 3.631, -6.418], [-3.768, -0.738, -6.415], [0.002, 1.459, -6.406], [-5.02, 1.455, -6.404], [-2.513, 1.452, -6.407], [-5.029, -0.004, -5.91], [-2.513, -0.0, -5.915], [0.003, -0.0, -5.923], [-1.257, 2.181, -5.913], [-3.765, 2.177, -5.907], [-2.518, -0.007, -4.365], [-5.034, -0.006, -4.36], [-1.264, 2.175, -4.362], [-0.002, -0.005, -4.372], [-3.778, 2.176, -4.361], [-5.038, -1.461, -3.853], [-2.521, 2.904, -3.85], [-3.775, 0.72, -3.853], [-0.002, 2.904, -3.856], [-1.258, 0.717, -3.856], [-5.036, -1.454, -2.313], [-2.518, 2.907, -2.313], [-3.777, 0.727, -2.313], [0.0, 2.907, -2.313], [-1.259, 0.727, -2.313], [-3.777, -0.727, -1.799], [-1.259, 3.634, -1.799], [-2.518, 1.454, -1.799], [-5.036, 1.454, -1.799], [0.0, 1.454, -1.799], [-3.777, -0.727, -0.257], [-1.259, 3.634, -0.257], [-2.518, 1.454, -0.257], [-5.036, 1.454, -0.257], [0.0, 1.454, -0.257], [-2.518, 0.0, 0.257], [0.0, 4.361, 0.257], [-1.259, 2.18, 0.257], [-3.777, 2.18, 0.257], [-5.036, 0.0, 0.257], [-2.518, 0.0, 1.799], [0.0, 4.361, 1.799], [-1.259, 2.18, 1.799], [-3.777, 2.18, 1.799], [-5.036, 0.0, 1.799], [-1.259, 0.727, 2.313], [-5.036, -1.454, 2.313], [0.0, 2.907, 2.313], [-2.518, 2.907, 2.313], [-3.777, 0.727, 2.313], [-1.26, 0.726, 3.852], [-5.039, -1.454, 3.854], [0.0, 2.909, 3.853], [-2.518, 2.909, 3.858], [-3.782, 0.725, 3.853], [-2.522, 1.449, 4.363], [-3.78, -0.727, 4.365], [-1.257, 3.638, 4.37], [-5.04, 1.455, 4.372], [-0.003, 1.454, 4.366], [-2.514, 1.452, 5.912], [-3.775, -0.73, 5.908], [-5.037, 1.451, 5.918], [-6.294, -0.729, 5.916], [-1.258, 3.634, 5.919], [-3.772, 2.176, 6.409], [-5.033, -0.007, 6.411], [-1.257, 2.181, 6.419], [-2.517, -0.001, 6.419], [-0.001, 0.002, 6.426], [-5.032, 0.001, 7.992], [-3.772, 2.173, 7.993], [-1.259, 2.192, 8.01], [0.0, 4.357, 8.044], [-2.524, -0.002, 8.049], [0.001, 2.914, 8.459], [-5.004, -1.471, 8.464], [-2.515, 2.903, 8.462], [-3.804, 0.712, 8.472], [-1.266, 0.752, 8.518], [-5.985, -0.618, 10.375], [-2.973, 1.628, 10.451], [-1.395, 3.792, 11.95], [-5.355, 1.621, 12.484], [-3.714, -0.554, 13.632], [-0.836, 1.62, 13.815], [-5.494, 1.622, 14.959], [-3.163, 1.626, 15.617], [-1.552, 3.806, 16.788], [-4.991, -0.559, 16.918], [-3.378, 1.624, 18.092], [-1.044, 1.626, 18.737]]}, "structure_relaxed_in_r2scan": {"lattice_angstrom": [[0.0, 4.361, 0.0], [-6.294, -2.18, 0.0], [-2.917, -0.293, 33.746]], "species": ["Y", "Y", "Si", "Si", "Y", "Y", "C", "C", "C", "C", "C", "C", "C", "C", "C", "C", "C", "C", "C", "C", "C", "C", "C", "C", "C", "C", "C", "C", "C", "C", "C", "C", "C", "C", "C", "C", "C", "C", "C", "C", "C", "C", "C", "C", "C", "C", "C", "C", "C", "C", "C", "C", "C", "C", "C", "C", "C", "C", "C", "C", "C", "C", "C", "C", "C", "C", "C", "C", "C", "C", "C", "C", "C", "C", "C", "C", "C", "C", "C", "C", "C", "C", "C", "C", "C", "C", "C", "C", "C", "C", "C", "C", "C", "C", "C", "C", "Y", "Y", "Si", "Si", "Y", "Y", "Si", "Si", "Y", "Y", "Si", "Si"], "cartesian_positions_angstrom": [[-2.797, 1.948, -13.814], [-6.216, 1.94, -13.618], [-4.565, -0.22, -12.498], [-2.227, -0.235, -11.855], [-0.646, 1.889, -10.428], [-3.977, 2.071, -10.368], [-2.504, 2.887, -8.488], [-5.066, -1.437, -8.473], [-6.27, 0.752, -8.45], [-1.258, 0.724, -8.426], [-3.779, 0.714, -8.423], [-1.254, 3.636, -8.042], [-3.778, -0.73, -8.041], [-2.516, 1.44, -8.019], [-0.003, 1.461, -7.985], [-5.036, 1.458, -7.988], [-1.262, 3.633, -6.422], [-3.777, -0.737, -6.424], [-0.005, 1.464, -6.409], [-5.033, 1.46, -6.412], [-2.523, 1.446, -6.403], [-5.033, 0.002, -5.917], [-2.521, -0.008, -5.925], [-0.003, 0.004, -5.92], [-1.266, 2.182, -5.921], [-3.777, 2.178, -5.913], [-2.519, -0.0, -4.367], [-5.031, -0.0, -4.365], [-1.26, 2.177, -4.367], [-0.001, -0.004, -4.369], [-3.774, 2.186, -4.362], [-5.039, -1.454, -3.857], [-2.514, 2.908, -3.856], [-3.775, 0.731, -3.857], [-0.001, 2.904, -3.857], [-1.258, 0.723, -3.857], [-5.036, -1.454, -2.313], [-2.518, 2.907, -2.313], [-3.777, 0.727, -2.313], [0.0, 2.907, -2.313], [-1.259, 0.727, -2.313], [-3.777, -0.727, -1.799], [-1.259, 3.634, -1.799], [-2.518, 1.454, -1.799], [-5.036, 1.454, -1.799], [0.0, 1.454, -1.799], [-3.777, -0.727, -0.257], [-1.259, 3.634, -0.257], [-2.518, 1.454, -0.257], [-5.036, 1.454, -0.257], [0.0, 1.454, -0.257], [-2.518, 0.0, 0.257], [0.0, 4.361, 0.257], [-1.259, 2.18, 0.257], [-3.777, 2.18, 0.257], [-5.036, 0.0, 0.257], [-2.518, 0.0, 1.799], [0.0, 4.361, 1.799], [-1.259, 2.18, 1.799], [-3.777, 2.18, 1.799], [-5.036, 0.0, 1.799], [-1.259, 0.727, 2.313], [-5.036, -1.454, 2.313], [0.0, 2.907, 2.313], [-2.518, 2.907, 2.313], [-3.777, 0.727, 2.313], [-1.259, 0.722, 3.855], [-5.035, -1.453, 3.857], [-0.001, 2.908, 3.857], [-2.519, 2.906, 3.857], [-3.772, 0.729, 3.858], [-2.511, 1.453, 4.366], [-3.775, -0.725, 4.366], [-1.26, 3.631, 4.369], [-5.036, 1.453, 4.362], [-0.003, 1.453, 4.363], [-2.516, 1.455, 5.92], [-3.777, -0.726, 5.918], [-5.037, 1.452, 5.914], [-6.295, -0.732, 5.914], [-1.261, 3.638, 5.928], [-3.775, 2.175, 6.41], [-5.043, -0.005, 6.411], [-1.254, 2.183, 6.402], [-2.516, 0.004, 6.423], [-0.002, 0.003, 6.426], [-5.037, -0.007, 7.988], [-3.774, 2.175, 7.985], [-1.261, 2.194, 8.019], [-0.003, 4.363, 8.044], [-2.525, -0.001, 8.043], [0.0, 2.918, 8.423], [-5.006, -1.474, 8.466], [-2.519, 2.912, 8.425], [-3.806, 0.704, 8.452], [-1.272, 0.75, 8.496], [-6.028, -0.617, 10.375], [-3.044, 1.7, 10.419], [-1.467, 3.845, 11.856], [-5.42, 1.653, 12.495], [-3.772, -0.511, 13.618], [-0.898, 1.663, 13.813], [-5.545, 1.673, 14.978], [-3.204, 1.656, 15.607], [-1.595, 3.834, 16.819], [-5.016, -0.518, 16.925], [-3.406, 1.659, 18.138], [-1.066, 1.642, 18.766]]}}, {"contact_face": "(010)", "contact_strains_percent": [1.7, -1.6], "area_angstrom2": 32.9, "formula": "C110Si10Y12", "electron_barrier_eV": 4.14, "hole_barrier_eV": 1.16, "interface_energy_J_per_m2": 3.2, "rough_electron_barriers_at_the_semiconductors_upper_and_lower_faces_from_the_field_in_its_middle_eV": [4.2, 4.07], "k_mesh": [6, 4, 1], "largest_force_eV_per_angstrom": 0.266, "relaxation_settled": true, "thickest_mixed_layer_angstrom": 0.0, "contact_atoms": 22, "contact_atoms_over_3.6_angstrom_from_the_semiconductors": 15, "structure_from_the_learned_potential": {"lattice_angstrom": [[0.0, 4.361, 0.0], [-7.553, 0.0, 0.0], [-2.462, -1.906, 34.11]], "species": ["Si", "Si", "Y", "Y", "Y", "Y", "C", "C", "C", "C", "C", "C", "C", "C", "C", "C", "C", "C", "C", "C", "C", "C", "C", "C", "C", "C", "C", "C", "C", "C", "C", "C", "C", "C", "C", "C", "C", "C", "C", "C", "C", "C", "C", "C", "C", "C", "C", "C", "C", "C", "C", "C", "C", "C", "C", "C", "C", "C", "C", "C", "C", "C", "C", "C", "C", "C", "C", "C", "C", "C", "C", "C", "C", "C", "C", "C", "C", "C", "C", "C", "C", "C", "C", "C", "C", "C", "C", "C", "C", "C", "C", "C", "C", "C", "C", "C", "C", "C", "C", "C", "C", "C", "C", "C", "C", "C", "C", "C", "C", "C", "C", "C", "C", "C", "C", "C", "Si", "Si", "Y", "Y", "Y", "Y", "Si", "Si", "Si", "Si", "Y", "Y", "Y", "Y", "Si", "Si"], "cartesian_positions_angstrom": [[-2.597, 1.89, -13.494], [-6.344, 1.851, -13.489], [-0.693, 4.048, -12.867], [-4.474, 4.04, -12.499], [-2.472, 1.897, -10.446], [-6.469, 1.817, -10.38], [-4.036, 0.224, -10.065], [-4.795, 3.431, -10.06], [-3.78, 0.665, -8.514], [-5.01, 2.958, -8.52], [-1.251, 0.737, -8.517], [-7.56, 2.899, -8.497], [-6.304, 0.714, -8.419], [-2.533, 2.916, -8.406], [-1.259, 3.639, -8.039], [-5.041, 1.448, -8.034], [-2.498, 1.45, -8.004], [-6.317, 3.643, -8.004], [-0.005, 1.453, -8.002], [-3.757, 3.618, -7.927], [-5.03, 1.466, -6.434], [-6.3, 3.627, -6.422], [-2.526, 1.443, -6.424], [-1.254, 3.642, -6.423], [-7.561, 1.459, -6.417], [-3.784, 3.643, -6.4], [-5.045, 4.366, -5.91], [-1.261, 2.183, -5.924], [-7.558, 4.364, -5.917], [-3.777, 2.181, -5.91], [-6.3, 2.182, -5.925], [-2.513, 4.362, -5.911], [-5.042, 0.002, -4.361], [-3.773, 2.178, -4.363], [-7.559, 4.363, -4.369], [-1.262, 2.18, -4.37], [-2.512, -0.001, -4.368], [-6.3, 2.177, -4.372], [-3.774, 0.722, -3.857], [-5.039, 2.9, -3.861], [-1.261, 0.73, -3.85], [-2.515, 2.907, -3.852], [-6.302, 0.727, -3.853], [-7.557, 2.91, -3.858], [-3.777, 0.727, -2.313], [-5.036, 2.907, -2.313], [-1.259, 0.727, -2.313], [-2.518, 2.907, -2.313], [-6.294, 0.727, -2.313], [-7.553, 2.907, -2.313], [-2.518, 1.454, -1.799], [-3.777, 3.634, -1.799], [0.0, 1.454, -1.799], [-1.259, 3.634, -1.799], [-5.036, 1.454, -1.799], [-6.294, 3.634, -1.799], [-2.518, 1.454, -0.257], [-3.777, 3.634, -0.257], [0.0, 1.454, -0.257], [-1.259, 3.634, -0.257], [-5.036, 1.454, -0.257], [-6.294, 3.634, -0.257], [-1.259, 2.18, 0.257], [-2.518, 4.361, 0.257], [-6.294, 2.18, 0.257], [0.0, 4.361, 0.257], [-3.777, 2.18, 0.257], [-5.036, 4.361, 0.257], [-1.259, 2.18, 1.799], [-2.518, 4.361, 1.799], [-6.294, 2.18, 1.799], [0.0, 4.361, 1.799], [-3.777, 2.18, 1.799], [-5.036, 4.361, 1.799], [0.0, 2.907, 2.313], [-1.259, 0.727, 2.313], [-5.036, 2.907, 2.313], [-6.294, 0.727, 2.313], [-2.518, 2.907, 2.313], [-3.777, 0.727, 2.313], [-0.008, 2.908, 3.858], [-1.262, 0.723, 3.858], [-5.036, 2.914, 3.854], [-6.299, 0.726, 3.848], [-2.517, 2.912, 3.86], [-3.782, 0.73, 3.854], [-6.304, 3.633, 4.358], [-5.043, 1.461, 4.363], [-2.521, 1.457, 4.369], [-3.774, 3.636, 4.359], [-7.555, 1.454, 4.369], [-1.259, 3.632, 4.374], [-6.306, 3.634, 5.897], [-3.782, 3.636, 5.898], [-5.043, 1.464, 5.909], [-2.528, 1.455, 5.922], [-0.005, 1.457, 5.921], [-1.265, 3.636, 5.922], [-5.044, 4.364, 6.372], [-3.787, 2.188, 6.422], [-2.528, 0.005, 6.425], [-6.297, 2.191, 6.418], [-0.002, 0.005, 6.422], [-1.265, 2.173, 6.435], [-5.043, 0.021, 7.883], [-2.542, 4.344, 7.998], [-0.002, 4.349, 7.993], [-1.275, 2.181, 8.034], [-3.794, 2.194, 8.034], [-6.303, 2.196, 8.03], [-6.283, 0.721, 8.446], [-3.81, 0.721, 8.454], [-2.526, 2.915, 8.494], [-5.047, 2.955, 8.477], [-0.021, 2.918, 8.488], [-1.274, 0.686, 8.52], [-5.046, 4.351, 10.096], [-1.271, 4.263, 10.384], [-3.218, 2.071, 10.692], [-6.878, 2.07, 10.69], [-5.045, 4.327, 13.034], [-1.267, 4.323, 13.1], [-6.93, 2.147, 13.802], [-3.158, 2.147, 13.802], [-5.043, 2.147, 15.364], [-1.268, 2.144, 15.378], [-6.926, 4.324, 16.073], [-3.158, 4.324, 16.059], [-5.058, 2.146, 18.369], [-1.253, 2.141, 18.374], [-6.933, 4.324, 19.062], [-3.155, 4.325, 19.05]]}, "structure_relaxed_in_r2scan": {"lattice_angstrom": [[0.0, 4.361, 0.0], [-7.553, 0.0, 0.0], [-2.453, -1.902, 34.043]], "species": ["Si", "Si", "Y", "Y", "Y", "Y", "C", "C", "C", "C", "C", "C", "C", "C", "C", "C", "C", "C", "C", "C", "C", "C", "C", "C", "C", "C", "C", "C", "C", "C", "C", "C", "C", "C", "C", "C", "C", "C", "C", "C", "C", "C", "C", "C", "C", "C", "C", "C", "C", "C", "C", "C", "C", "C", "C", "C", "C", "C", "C", "C", "C", "C", "C", "C", "C", "C", "C", "C", "C", "C", "C", "C", "C", "C", "C", "C", "C", "C", "C", "C", "C", "C", "C", "C", "C", "C", "C", "C", "C", "C", "C", "C", "C", "C", "C", "C", "C", "C", "C", "C", "C", "C", "C", "C", "C", "C", "C", "C", "C", "C", "C", "C", "C", "C", "C", "C", "Si", "Si", "Y", "Y", "Y", "Y", "Si", "Si", "Si", "Si", "Y", "Y", "Y", "Y", "Si", "Si"], "cartesian_positions_angstrom": [[-2.602, 1.87, -13.453], [-6.345, 1.822, -13.443], [-0.7, 4.023, -12.829], [-4.474, 4.029, -12.456], [-2.45, 1.932, -10.462], [-6.511, 1.704, -10.413], [-4.06, 0.222, -10.055], [-4.838, 3.435, -10.046], [-3.802, 0.667, -8.51], [-5.024, 2.957, -8.503], [-1.259, 0.727, -8.5], [-7.563, 2.904, -8.485], [-6.306, 0.71, -8.398], [-2.539, 2.916, -8.409], [-1.262, 3.636, -8.05], [-5.048, 1.449, -8.014], [-2.516, 1.446, -8.006], [-6.314, 3.638, -7.985], [-0.016, 1.451, -8.012], [-3.77, 3.621, -7.917], [-5.033, 1.463, -6.43], [-6.295, 3.63, -6.418], [-2.523, 1.449, -6.423], [-1.259, 3.639, -6.43], [-7.555, 1.453, -6.414], [-3.782, 3.637, -6.399], [-5.038, 4.366, -5.908], [-1.258, 2.183, -5.93], [-7.556, 4.356, -5.919], [-3.78, 2.18, -5.911], [-6.298, 2.183, -5.915], [-2.516, 4.365, -5.913], [-5.036, 0.005, -4.365], [-3.776, 2.181, -4.368], [-7.554, 4.362, -4.367], [-1.262, 2.184, -4.372], [-2.516, 0.005, -4.367], [-6.293, 2.179, -4.366], [-3.776, 0.731, -3.853], [-5.035, 2.909, -3.855], [-1.259, 0.73, -3.857], [-2.518, 2.912, -3.857], [-6.295, 0.727, -3.854], [-7.554, 2.907, -3.859], [-3.777, 0.727, -2.313], [-5.036, 2.907, -2.313], [-1.259, 0.727, -2.313], [-2.518, 2.907, -2.313], [-6.294, 0.727, -2.313], [-7.553, 2.907, -2.313], [-2.518, 1.454, -1.799], [-3.777, 3.634, -1.799], [0.0, 1.454, -1.799], [-1.259, 3.634, -1.799], [-5.036, 1.454, -1.799], [-6.294, 3.634, -1.799], [-2.518, 1.454, -0.257], [-3.777, 3.634, -0.257], [0.0, 1.454, -0.257], [-1.259, 3.634, -0.257], [-5.036, 1.454, -0.257], [-6.294, 3.634, -0.257], [-1.259, 2.18, 0.257], [-2.518, 4.361, 0.257], [-6.294, 2.18, 0.257], [0.0, 4.361, 0.257], [-3.777, 2.18, 0.257], [-5.036, 4.361, 0.257], [-1.259, 2.18, 1.799], [-2.518, 4.361, 1.799], [-6.294, 2.18, 1.799], [0.0, 4.361, 1.799], [-3.777, 2.18, 1.799], [-5.036, 4.361, 1.799], [0.0, 2.907, 2.313], [-1.259, 0.727, 2.313], [-5.036, 2.907, 2.313], [-6.294, 0.727, 2.313], [-2.518, 2.907, 2.313], [-3.777, 0.727, 2.313], [0.0, 2.908, 3.855], [-1.265, 0.729, 3.86], [-5.036, 2.903, 3.85], [-6.293, 0.73, 3.856], [-2.52, 2.911, 3.854], [-3.774, 0.724, 3.855], [-6.295, 3.633, 4.361], [-5.031, 1.455, 4.369], [-2.522, 1.461, 4.373], [-3.778, 3.63, 4.369], [-7.556, 1.454, 4.366], [-1.259, 3.634, 4.372], [-6.302, 3.634, 5.9], [-3.772, 3.63, 5.907], [-5.039, 1.455, 5.91], [-2.515, 1.458, 5.924], [0.004, 1.456, 5.917], [-1.258, 3.633, 5.923], [-5.037, 4.356, 6.38], [-3.78, 2.179, 6.429], [-2.522, 0.005, 6.426], [-6.294, 2.186, 6.43], [0.003, 0.006, 6.428], [-1.254, 2.176, 6.441], [-5.036, 0.009, 7.88], [-2.528, 4.35, 7.981], [0.011, 4.354, 7.982], [-1.258, 2.177, 8.024], [-3.775, 2.189, 8.026], [-6.294, 2.194, 8.027], [-6.269, 0.713, 8.468], [-3.801, 0.708, 8.47], [-2.498, 2.92, 8.489], [-5.033, 2.946, 8.484], [-0.019, 2.923, 8.489], [-1.26, 0.696, 8.5], [-5.036, 4.356, 10.026], [-1.26, 4.137, 10.285], [-3.212, 2.052, 10.686], [-6.86, 2.053, 10.688], [-5.038, 4.316, 12.997], [-1.259, 4.288, 13.053], [-6.922, 2.127, 13.764], [-3.153, 2.128, 13.763], [-5.039, 2.121, 15.34], [-1.259, 2.118, 15.346], [-6.923, 4.302, 16.039], [-3.152, 4.302, 16.013], [-5.065, 2.127, 18.353], [-1.233, 2.12, 18.36], [-6.929, 4.304, 19.031], [-3.148, 4.304, 18.96]]}}], "notes_on_the_results": {"notes": ["the search could add or remove atoms at the chemical potentials given, as if from a reservoir, and the interface energy includes what that gained; had the two crystals been their only source, with pure elements left over, the same cells would give 3.61 J/m², or less if those elements reacted in turn"]}, "run_times": ["structure search with the learned potential PET-MAD, 3 runs (108 to 194 atoms): 737 to 1,213 s each on 16 vCPUs (AMD EPYC).", "r²SCAN relaxation in our DFT code, 2 runs (108 to 132 atoms): 216 to 275 s each on 16 vCPUs (Intel Xeon).", "r²SCAN single point in our DFT code (108 atoms): 123 s on 16 vCPUs (Intel Xeon).", "r²SCAN single point in our DFT code (132 atoms): 75 s on 16 vCPUs (Intel Xeon)."]}